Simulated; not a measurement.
{"formula": "Ti8ON7", "space_group": "Fm-3m", "property": "dilute substitutional solute", "of": {"solute": "Mo"}, "method": {"name": "r²SCAN supercell, relaxed in a fixed cell and corrected for its strain", "program": "dft", "known_error": "In pure non-magnetic metals, plain r²SCAN missed 22 measured heats of solution by 0.13 eV on average and up to 0.5, 32 changes of volume by 0.6 Å³ and up to 3.8, with transition metals' the worst, and 18 bindings with a vacancy by 0.07 eV and up to 0.2, and all three heats at saturation were 0.3 to 0.7 eV too high; no compound was checked."}, "notes": ["One atom of Mo took the place of one of Ti or N or O in a supercell of 96 atoms that repeats every 10.4 Å, and the atoms were relaxed in the fixed cell. Each of five unlike sites was calculated.", "No site between the atoms was calculated. Each relaxation kept its starting symmetry, so a lower form with less would have been missed. Zero-point motion and the entropy of vibrations are left out.", "An element's sites are numbered in the order in which the structure lists them."], "values": {"replaces": "Ti", "site": ["Ti", "8c", 0.25, 0.25, 0.25], "heat_of_solution_from_its_element_eV": 2.22, "chemical_potential_of_the_replaced_atom_for_that_heat_from_its_element_eV": -1.0, "heat_of_solution_at_saturation_eV": 2.22, "change_of_volume_Å3_per_solute_atom": 0.7}, "structure": {"cell": {"a": 8.483}, "sites": [["Ti", "8c", 0.25, 0.25, 0.25], ["Ti", "24e", 0.2612, 0, 0], ["O", "4a", 0, 0, 0], ["N", "4b", 0.5, 0.5, 0.5], ["N", "24d", 0, 0.25, 0.25]], "relaxed_in": "r²SCAN", "starting_structure": "an ordered model of a disordered alloy, made by putting other elements into a structure from the Materials Project or the Crystallography Open Database and relaxing it with the learned potential PET-OMat"}, "ground_state": {"method": "r²SCAN", "program": "dft", "energy_above_hull_meV_per_atom": 2, "magnetic_order": "none"}, "notes_on_the_results": {"notes": ["Its heat of solution on Ti1 is 2.22 eV, counted from bcc Mo (space group Im-3m). That is for the growth of the host that favours the solute most, with a chemical potential, counted from the element at 0 K, of −1.00 eV for Ti, in equilibrium with solid TiN from the Materials Project and solid Ti₂O₃ from the Materials Project. It would be 2.28 eV on Ti2, 8.83 eV on N2, 9.17 eV on O and 9.56 eV on N1, in the growth that favours each. So those differences aren't site preferences. In a growth in which the host is poorest in Ti, the Mo prefers the site of Ti1 to that of N2 by 6.65 eV. In a growth in which the host is poorest in N, the Mo prefers the site of Ti1 to that of N2 by 6.57 eV. In a growth in which the host is poorest in O, the Mo prefers the site of Ti1 to that of N2 by 6.57 eV. None of the compounds of Mo that were calculated would form first in that growth, so the heat at saturation is the same. The higher that is, the less dissolves.", "Relaxing moves the nearest atoms: 6 N by 0.06 Å outwards on average. By the cell's stress and the host's bulk modulus, each atom of Mo would swell the crystal by 0.7 Å³, or 7% of a mean atom's volume. The Mo has next to no moment."]}, "run_times": {"this_property": ["Choice of a supercell: 2 s on 16 vCPUs (AMD EPYC).", "r²SCAN single point, 3 runs (16 atoms, 1,080 k-points): 71 to 91 s each on 4 vCPUs (AMD EPYC), summing to 4.1 min.", "r²SCAN single point, 10 runs (96 atoms): from 76 s (3×3×3 k-mesh, spin-polarised) to 7.0 min (180 k-points) on 16 vCPUs (AMD EPYC), summing to 31 min.", "r²SCAN relaxation in a fixed cell, 10 runs (96 atoms, 3×3×3 k-mesh): from 54 s (4 steps) to 2.1 min (6 steps) on 16 vCPUs (AMD EPYC), summing to 15 min.", "Together these used 13 vCPU-hours.", "Its runs, timed or not, include those on the perfect crystal, but not any shared ones behind its elements' energies and its competing phases."]}}